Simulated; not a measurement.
{"formula": "Eu(HF)(BF4)2F", "space_group": "P2_1/m", "property": "electric field gradients and quadrupole couplings", "method": {"name": "r²SCAN", "program": "dft", "known_error": "In our tests on 74 crystals, none a known magnet or with a U, 83 quadrupole couplings lay typically 10% from the measured ones, but small ones can be far off, and in four salts with nearly degenerate d orbitals Fe's Mössbauer splittings were mostly 1.6 to 3 times too large."}, "notes": ["The gradients are for atoms at rest. Vzz is the tensor's principal value of largest size. A coupling is the size of eQVzz/h, for the isotope's tabulated quadrupole moment Q (Stone, IAEA, INDC(NDS)-0833, 2021). A site's number counts its element's sites in the structure's order.", "Spin–orbit coupling is left out, which can move the gradients at and beside Eu. In our tests it moved some heavy elements' by next to nothing, and Bi's in Bi₂Se₃ by over half.", "The gradients are those of the magnetic state, whose order, uneven filling of the orbitals or slight distortion can give a site a gradient or an asymmetry that the structure's symmetry forbids. Where it makes a site's atoms differ, the largest is given. An NQR line leaves out the hyperfine field of that order, which would split it.", "Our tests had no ²H.", "The remaining notes are on the crystal's structure and ground state.", "r²SCAN puts Eu's filled 4f levels too high, which narrows the gap of a compound of divalent Eu or closes it, and its volume can be 5% too small. It also binds trivalent Eu too weakly, by about 0.6 eV for each Eu atom beyond its usual error, in our test against measurement.", "Beside the open 4f shell of trivalent Ce, Eu or Yb, the gap in r²SCAN usually opens at the 4f levels, and was 4 to 8 times too narrow in our tests on five oxides.", "r²SCAN can choose the wrong magnetic order, or give one to a crystal that really has none."], "caution": "The crystal's structure or ground state is in some doubt; see the notes after the results.", "structure": {"cell": {"a": 7.063, "b": 5.773, "c": 8.676, "beta": 113.14}, "sites": [["Eu", "2e", 0.2317, 0.25, 0.155], ["B", "2e", 0.4208, 0.25, 0.8098], ["B", "2e", 0.7403, 0.25, 0.5498], ["H", "2e", 0.9397, 0.25, 0.3544], ["F", "2a", 0, 0, 0], ["F", "2e", 0.2756, 0.25, 0.8842], ["F", "2e", 0.3301, 0.25, 0.6401], ["F", "2e", 0.5692, 0.25, 0.3975], ["F", "2e", 0.9198, 0.25, 0.5199], ["F", "2e", 0.9421, 0.25, 0.2444], ["F", "4f", 0.2631, 0.5527, 0.3567], ["F", "4f", 0.4507, 0.5521, 0.1315]], "relaxed_in": "r²SCAN", "starting_structure": "a guess, made by putting other elements into another crystal's structure, and relaxing or resizing it with learned potentials"}, "values": {"sites": {"Eu": {"Vzz_1e21_V_per_m2": null}, "B1": {"Vzz_1e21_V_per_m2": -0.64, "asymmetry": 0.28, "Vzz_axis": "towards a neighbouring F", "isotope": "11B", "quadrupole_coupling_size_MHz": 0.631, "highest_NQR_line_MHz": 0.32}, "B2": {"Vzz_1e21_V_per_m2": -0.163, "asymmetry": 0.7, "Vzz_axis": "towards a neighbouring F", "isotope": "11B", "quadrupole_coupling_size_MHz": 0.16, "highest_NQR_line_MHz": 0.086}, "H": {"Vzz_1e21_V_per_m2": 3.19, "asymmetry": 0.03, "isotope": "2H", "quadrupole_coupling_size_MHz": 0.221, "highest_NQR_line_MHz": 0.167}, "F1": {"Vzz_1e21_V_per_m2": 7.23, "asymmetry": 0.13}, "F2": {"Vzz_1e21_V_per_m2": 16.0, "asymmetry": 0.1}, "F3": {"Vzz_1e21_V_per_m2": 14.9, "asymmetry": 0.04}, "F4": {"Vzz_1e21_V_per_m2": 16.8, "asymmetry": 0.04}, "F5": {"Vzz_1e21_V_per_m2": 15.2, "asymmetry": 0.2}, "F6": {"Vzz_1e21_V_per_m2": 20.7, "asymmetry": 0.19}, "F7": {"Vzz_1e21_V_per_m2": 16.8, "asymmetry": 0.03}, "F8": {"Vzz_1e21_V_per_m2": 16.0, "asymmetry": 0.04}}}, "ground_state": {"method": "r²SCAN", "program": "dft", "energy_above_hull_meV_per_atom": 0, "magnetic_order": "ferromagnetic", "kind_of_order_is_decided_in_this_method": false}, "notes_on_the_results": {"notes": ["In 10²¹ V/m², Vzz comes out as +8.91 (asymmetry 0.58) at Eu. That isn't given as a value, since the f shell isn't half full, and this calculation can't be relied on for which of its orbitals are filled.", "By Löwdin's projections, B1's p orbital along the axis of Vzz holds 0.51 electrons, and the two across it 0.50 each on average; B2's p orbital along the axis of Vzz holds 0.51 electrons, and the two across it 0.51 each on average. These counts move charge from anions to cations, so they compare only between sites with like neighbours, and to about 0.03 electron. In our tests an imbalance of under 0.2 electron followed the gradient poorly.", "The remaining notes are on the crystal's structure and ground state.", "Its Eu has a moment of about 6 μB, which marks it as trivalent, or nearly so. The real trivalent ion has no moment in its ground state, since its orbital moment, which is left out here, cancels its spin. r²SCAN also puts its one empty majority-spin 4f level at or just above the Fermi level, which closes any real gap or makes it far too narrow.", "The magnetic order is undecided, since the lowest states are too close to rank with confidence."]}, "run_times": {"this_property": ["r²SCAN single point with electric field gradients (28 atoms, 192 k-points, spin-polarised): 39 s on 16 vCPUs (AMD EPYC).", "r²SCAN single point (28 atoms, 192 k-points, spin-polarised): 62 s on 16 vCPUs (AMD EPYC).", "Together these used 27 vCPU-minutes."]}}